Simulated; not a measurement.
{"formula": "BAs", "crystal": "BAs", "space_group": "F-43m", "property": "how much a point defect lowers the lattice thermal conductivity", "of": {"defect": "Mg on B's site", "site": "4a (0, 0, 0)", "charge": 0, "unpaired_electrons": 1, "masses_amu": {"Mg": 24.3, "B": 10.8}, "1e20_per_cm3_as_percent_of_the_atoms": 0.14}, "method": {"programs": "VASP 6.6.1, with our own scripts for the relaxations and force constants", "steps": ["The defect's spin and starting structure were taken from a separate search of ours in VASP, among several structures.", "The aim was to relax it in r²SCAN in supercells of 64 and 216 sites, and in HSE06 and PBEsol in 64, and to take its force constants from moving the nearby atoms by ±0.02 Å, for its scattering of phonons. The runs have a cutoff of 420 eV and one k-point, away from Γ, but for r²SCAN's relaxation in the small supercell, which has 4 symmetric ones."], "sites_in_the_supercells": {"small": 64, "large": 216}}, "no_result": "Relaxed in r²SCAN, in the small supercell with 4 symmetric k-points, its highest filled level lies only 0.04 eV below the lowest empty one of that spin. Its vibrations would then mix those levels, which force constants don't describe.", "structure": {"host": {"cell_in_Å": {"r²SCAN": {"a": 4.787}, "HSE06": {"a": 4.768}, "PBEsol": {"a": 4.778}}, "sites_in_r²SCAN": [["B", "4a", 0.0, 0.0, 0.0], ["As", "4c", 0.25, 0.25, 0.25]], "starting_structure": "a measured one from the Crystallography Open Database"}}, "run_times": ["r²SCAN relaxation in VASP (64 atoms): 349 s on 32 vCPUs (AMD EPYC)."]}